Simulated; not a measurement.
{"formula": "Rb2AgVS4", "space_group": "Fddd", "property": "surface energy and band edges", "of": {"face": "(0 0 1)", "termination": "Rb, with 2 S at 0.30 Å beneath it as cut"}, "method": {"name": "r²SCAN+rVV10 on a slab, with HSE06 for the band edges that are marked so", "program": "dft", "known_error": "In our tests on ten faces, ionisation energies were on average 0.4 eV off in HSE06 and 0.8 in r²SCAN, and up to 1.1 and 1.7 too low (MgO), and seven faces' affinities 0.3 and 0.4 eV off on average, and up to 0.9 and 1.2; the surface energy is untested."}, "notes": ["The cut breaks 10.4 Rb–S (3.36 Å) bonds per nm², for the two new faces together.", "The slab is bare and stoichiometric. A learned potential (PET-OMat) chose its cut and starting positions, from which r²SCAN+rVV10 relaxed it, with its middle held. A reconstruction may have been missed.", "The remaining notes are on the crystal's structure and ground state.", "r²SCAN+rVV10 puts Cu's and Ag's filled d levels too high, so such a compound's gap is typically 0.6 to 1.1 eV too narrow, and can close."], "structure": {"origin_choice": 2, "cell": {"a": 5.784, "b": 13.261, "c": 22.892}, "sites": [["Rb", "16g", 0.125, 0.125, 0.4439], ["Ag", "8a", 0.125, 0.125, 0.125], ["V", "8b", 0.125, 0.125, 0.625], ["S", "32h", 0.0796, 0.2773, 0.9309]], "relaxed_in": "r²SCAN+rVV10", "starting_structure": "a measured one from the Crystallography Open Database", "slab": {"atoms": 32, "thickness_A": 22.9, "surface_cell": {"a": 5.78, "b": 7.23, "gamma": 66.4}}}, "values": {"surface_energy_J_per_m2": 0.22, "ionisation_energy_eV": 4.64, "electron_affinity_eV": 3.07, "ionisation_energy_hse06_eV": 4.99, "electron_affinity_hse06_eV": 2.63, "gap_at_face_eV": 1.57, "tensile_surface_stress_averaged_over_directions_N_per_m": 0.2, "outer_atoms_move_out_from_slab_middle_A": {"Rb": -0.06}}, "ground_state": {"method": "r²SCAN+rVV10", "program": "dft", "energy_above_hull_meV_per_atom": 0, "magnetic_order": "none"}, "run_times": {"this_property": ["The learned potential PET-OMat, first guess at the structure, which DFT may not use (16 atoms): 10 s on 4 vCPUs (AMD EPYC).", "The learned potential PET-OMat, screening and relaxations of candidate slabs, 3 runs (at most 128 atoms): from 53 s (1 face) to 12 min (15 faces) on 16 vCPUs, summing to 14 min.", "r²SCAN+rVV10 relaxation in a fixed cell, 6 runs (cell with vacuum): from 12 s (16 atoms, 9 k-points, 5 steps) to 37 s (48 atoms, 6 k-points, 5 steps) on 16 vCPUs (AMD EPYC), summing to 2.7 min.", "r²SCAN+rVV10 single point, 6 runs: from 15 s (16 atoms, 32 k-points) to 34 s (32 atoms, 3 k-points, cell with vacuum) on 4 vCPUs (AMD EPYC), summing to 2.1 min.", "r²SCAN+rVV10 single point, 6 runs (cell with vacuum): from 14 s (32 atoms, 6 k-points) to 31 s (48 atoms, 8 k-points) on 16 vCPUs (AMD EPYC), summing to 2.0 min.", "r²SCAN+rVV10 single point with band energies, 3 runs (cell with vacuum): from 35 s (32 atoms, 12 k-points, bands at 29 k-points) to 50 s (48 atoms, 8 k-points, bands at 18 k-points) on 16 vCPUs (AMD EPYC), summing to 2.1 min.", "r²SCAN+rVV10 single point with band energies, 2 runs (16 atoms, bands at 1 k-point): 14 s (24 k-points) and 15 s (30 k-points) on 4 vCPUs (AMD EPYC).", "HSE06 single point with band energies (16 atoms, 30 k-points, bands at 1 k-point): 20 s on 16 vCPUs (AMD EPYC).", "HSE06 single point, 3 runs (cell with vacuum): from 19 s (16 atoms, 6 k-points) to 84 s (32 atoms, 6 k-points) on 16 vCPUs (AMD EPYC), summing to 2.4 min.", "Together these used 6.5 vCPU-hours.", "These runs were for 3 cuts of its faces together."]}}